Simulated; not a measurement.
{"material": "amorphous Zn₆₃In₂₄Ga₁₃ oxide", "nominal_atomic_percent": {"Ga": 5.95, "In": 10.98, "O": 54.23, "Zn": 28.83}, "how_its_cells_were_made": "The learned potential PET-MAD-S 1.6 cooled 6 melts of about 98 atoms (starting temperature 2700 to 3500 K) at 59 to 76 K/ps, with its pressure corrected to DFT's, to 45% of their starting temperature, and then to 300 K in a few ps. VASP, in r²SCAN+rVV10 without spin, then relaxed each glass's atoms and volume at 0 K. Springs kept the hot anions from pairing. So fast a quench leaves more disorder than a real glass has, and the composition may really crystallise or unmix.", "cells": 6, "density": {"method": "The volume that VASP's r²SCAN+rVV10 gave after the learned potential's quench.", "known_error": "It was 4% from the measured density (root mean square) in 45 oxide glasses and dense films.", "g_per_cm3": 5.87}, "thermal_conductivity": {"method": "Calculated by the harmonic theory of Allen and Feldman, in r²SCAN+rVV10 without spin, by our plane-wave PAW DFT code. That relaxed each cell's atoms again at its volume, to 0.003 eV/Å, and found its force constants by perturbation theory, at 500 eV and Γ. They were interpolated to 4×4×4 wavevectors, with the long-ranged forces of the Born charges. A mode's diffusivity sums its couplings to the others by the heat flux, and we gave that sum's delta function a Gaussian's standard deviation of 0.92 to 0.99 meV, which is four spacings of the lower half of the modes. The modes have Bose–Einstein statistics, and the structure is frozen at every temperature. Anharmonicity, the long free paths of sound waves, any electrons' heat and a film's interfaces are left out.", "known_error": "It usually reads low, and it failed its check on films. For about 55 bulk oxide glasses at room temperature, it gave a median 0.8 of the measured value, and 0.65 to 1.1 for eight in ten. About a quarter of those were measured as diffusivities, which we multiplied by our own heat capacities. For 19 oxide and nitride films the median was 0.8 too, but that range was 0.5 to 1.6, and it predicted the changes between one laboratory's films no better than assuming none. In–Zn and In–Ga–Zn oxides read 0.45 to 0.75, and no oxide of Hf or Zr could be checked. Other temperatures are nearly unchecked, and the cold values can be much lower still, as Si₃N₄'s was at 100 K.", "numerical_tests": "In tests on three to fourteen oxide cells each, other k-points, a higher cutoff or HSE06 moved the value at 300 K by under 2%. Twice the atoms moved Al₂O₃'s by 2%, and SiO₂'s by −1 ± 8%. VASP's force constants, with our own sum, agreed within 3% in two cells.", "cautions": ["Some of these results are doubtful; see the notes after them."], "at_300_k_w_per_m_k": 0.763, "its_standard_error_over_the_cells": 0.02, "by_cell_at_300_k_w_per_m_k": {"1": 0.755, "2": 0.82, "3": 0.721, "4": 0.767, "5": 0.727, "6": 0.786}, "thermal_diffusivity_at_300_k_mm2_per_s": 0.289, "by_temperature_w_per_m_k": {"100 K": 0.459, "150 K": 0.585, "200 K": 0.668, "250 K": 0.724, "300 K": 0.763, "400 K": 0.808, "500 K": 0.833, "600 K": 0.847}, "notes_on_the_results": {"cautions": ["In cell 4, the Bragg reflections are near or over our limit for a glass, so there may be some crystalline order."]}}, "minimum_thermal_conductivity": {"method": "Cahill and Pohl's formula, for comparison, with the speeds of sound from Voigt's averages of VASP's r²SCAN+rVV10 elastic constants. For those a learned potential proposed how the ions follow a strain.", "known_error": "For about 75 oxides and nitrides, the value at 300 K was a median 1.0 times the measured one, and 0.7 to 1.6 for eight in ten. Such cells' Young's moduli average about a fifth under the measured ones, so the speeds are probably a tenth low.", "longitudinal_and_transverse_speeds_km_per_s": [5.03, 2.49], "at_300_k_w_per_m_k": 0.92, "at_high_temperature_w_per_m_k": 1.0}, "thermodynamics": {"method": "Our harmonic sums over the same r²SCAN+rVV10 modes of our DFT code, at constant volume.", "known_error": "They weren't checked against measurements. They leave out anharmonicity, expansion, the glass transition and the configurational entropy.", "heat_capacity_j_per_g_k": {"100 K": 0.212, "150 K": 0.301, "200 K": 0.367, "250 K": 0.415, "300 K": 0.449, "400 K": 0.491, "500 K": 0.514, "600 K": 0.528}, "vibrational_entropy_at_300_k_j_per_k_and_mole_of_atoms": 23.0, "zero_point_energy_mev_per_atom": 59.6}, "vibrations": {"method": "Our sums over the same harmonic r²SCAN+rVV10 modes and Allen–Feldman diffusivities of our DFT code, with the cells pooled. A participation ratio is 1 where all atoms share a mode's energy equally.", "known_error": "They weren't checked against measurements. In four cells of various glasses, VASP's wavenumbers agreed within about 5 cm⁻¹ (root mean square). So small a cell describes the lowest band poorly, and overstates a localised mode's participation ratio.", "columns": ["per cent of the modes", "their mean diffusivity in mm²/s", "per cent of the conductivity at 300 K", "their mean participation ratio at Γ", "per cent of the infrared intensity at Γ, by the Born charges of every cell"], "by_wavenumber_per_cm": {"0 to 50": [2.0, 0.785, 6.6, 0.18, 0.3], "50 to 100": [10.8, 0.432, 19.9, 0.31, 1.1], "100 to 150": [13.9, 0.38, 22.3, 0.35, 2.3], "150 to 200": [10.0, 0.351, 14.3, 0.38, 3.6], "200 to 250": [8.2, 0.264, 8.5, 0.38, 4.3], "250 to 300": [7.2, 0.166, 4.5, 0.32, 7.5], "300 to 350": [6.4, 0.167, 3.8, 0.26, 12.0], "350 to 400": [5.7, 0.182, 3.4, 0.22, 16.8], "400 to 450": [6.2, 0.205, 4.0, 0.22, 15.4], "450 to 500": [6.5, 0.223, 4.2, 0.24, 14.8], "500 to 550": [6.7, 0.212, 3.7, 0.23, 7.6], "550 to 600": [6.0, 0.18, 2.6, 0.2, 5.8], "600 to 650": [5.3, 0.137, 1.6, 0.15, 4.2], "650 to 700": [3.6, 0.084, 0.6, 0.09, 2.7], "700 to 750": [1.2, 0.021, 0.0, 0.03, 1.1], "750 to 800": [0.4, 0.016, 0.0, 0.02, 0.5], "800 to 850": [0.1, 0.005, 0.0, 0.01, 0.1]}}, "dielectric_response": {"method": "Perturbation theory in r²SCAN+rVV10 by our DFT code, on a shifted 2×2×2 mesh, with the ions' part from the harmonic modes at Γ. One soft mode can dominate that part in a cell, so these are medians over every cell.", "known_error": "These weren't themselves checked against measurements. In 356 oxide cells both constants were a median 2% above those of a method in VASP, whose static constant erred by about 25% against measured oxides. That one was 1.6 to 1.8 times too high for five of nine films with much La or Zr, and only 0.4 to 0.6 of the four highest measured constants, those of Nb₂O₅, SrTa₂O₆, LaLuO₃ and a bismuth borate.", "electronic_dielectric_constant": 4.26, "static_dielectric_constant": 13.2, "mean_born_charges_e": {"Ga": 2.85, "In": 3.18, "O": -2.07, "Zn": 2.1}}, "run_times": ["r²SCAN+rVV10 relaxation, perturbation theory with a field and Allen–Feldman sums in our DFT code, 6 runs (96 to 103 atoms): 586 to 777 s each on 16 vCPUs (AMD EPYC)."]}